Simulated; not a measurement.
{"formula": "La8CuAl2", "space_group": "C2/m", "property": "optical response and colour of a metal", "method": {"name": "r²SCAN", "program": "dft", "known_error": "In our tests on 21 metals, its reflectance near 633 nm missed the measured one by 4 percentage points in the median, but by 19 to 28 in copper, TiN and AuAl₂, and in an earlier test by 38 in VN."}, "notes": ["The spectrum is that of independent particles, without local fields or spin–orbit coupling. The free electrons' damping isn't calculated, but taken as 0.1 eV. The transitions between bands are smeared by 0.1 eV, and their lifetimes, which would smooth peaks and dips, are left out.", "A reflectance is a flat surface's at normal incidence, and the colour is that of its mirror reflection in daylight. They and ε are means over polarisations. The film is free-standing and has that mean ε, and the sunlight is AM1.5G. The sphere is far smaller than the wavelength, and a value for a range is a mean over photon energy.", "r²SCAN misplaces the f levels of La, so the transitions from or to them are unreliable.", "The lowest plasmon is taken as the first energy at which ε₁ rises through zero with an ε₂ under 2, or under 5 if that zero is sharp. The strongest peak of energy loss can lie far higher. Over 8 eV ε₁ often grazes zero, so the plasmon can be many eV wide, and another zero could have counted. Its energy hasn't been tested against measurement."], "values": {"unscreened_plasma_energy_of_free_electrons_eV": 2.18, "least_unscreened_plasma_energy_over_polarisations_eV": 2.01, "polarisation_of_plasmon_and_onset": "in the direction in which the crystal conducts best", "lowest_plasmon_eV": 11.45, "interband_onset_eV": null, "reflectance_percent": {"450 nm": 66, "550 nm": 66, "633 nm": 65, "650 nm": 65}, "permittivity_at_633_nm": {"ε1": -9.6, "ε2": 27}, "interband_ε2": {"0.5 eV": 95, "0.75 eV": 66, "1 eV": 45, "1.25 eV": 40, "1.5 eV": 35, "2 eV": 25, "3 eV": 9.8, "5 eV": 4.8}, "plasmonic_quality_−ε1/ε2_at_633_nm": 0.36, "colour_CIELAB": {"L*": 85, "a*": 0, "b*": 0, "C*": 0}, "sunlight_absorbed_by_an_opaque_piece_percent": 34, "daylight_through_a_10_nm_film_percent": 19, "width_of_hyperbolic_range_eV": 0.0, "absorption_of_a_small_sphere_in_water_um2_per_um3": {"400 to 700 nm": 15, "700 to 1350 nm": 3.9}, "mean_interband_ε2_from_800_to_2500_nm": 53}, "structure": {"cell": {"a": 19.215, "b": 5.315, "c": 6.907, "beta": 106.41}, "sites": [["La", "4i", 0.092, 0, 0.442], ["La", "4i", 0.1557, 0, 0.9537], ["La", "4i", 0.2883, 0, 0.7308], ["La", "4i", 0.4878, 0, 0.215], ["Cu", "2a", 0, 0, 0], ["Al", "4i", 0.322, 0, 0.2883]], "relaxed_in": "r²SCAN", "starting_structure": "a calculated one from the Alexandria database"}, "ground_state": {"method": "r²SCAN", "program": "dft", "energy_above_hull_meV_per_atom": 19, "magnetic_order": "none"}, "notes_on_the_results": {"notes": ["The free electrons' plasma energy is 2.18 eV (2.4 at 10° from c, 2.1 along b and 2.0 nearly perpendicular to the bc plane). The plasmon is given for light polarised in the direction in which the crystal conducts best. That polarisation's ε₁ first rises through zero at 0.13 eV, but with an ε₂ of 389 that is too damped to count as a plasmon. The lowest zero that is sharp, or has little loss, is the plasmon at 11.45 eV.", "For light polarised in the direction in which the crystal conducts best, the ε₂ of the transitions between bands is already over 1 at 0.3 eV, the lowest energy that is looked at, so no onset is given. A clear window, in which it stays under 1 just above the plasmon, is looked for only where the plasmon lies under 5 eV.", "The absorption of a small sphere of it in water has no strong, clear peak between 0.5 and 5 eV, but rises to 110 μm² per μm³ by 5 eV. The sphere's plasmon needs ε₁ near −3.5 and a small ε₂.", "From 0.95 eV to 1.50 eV, ε₁ is negative for one polarisation and positive for another, and that is the widest of several such stretches. But to count as hyperbolic it has to be larger in size than ε₂ in both, and no such range is 0.05 eV wide. Within that stretch it comes nearest at 1.08 eV, where ε is −13 + 46i at 35° from c and 4.2 + 43i at 51° from a."]}, "run_times": {"this_property": ["r²SCAN single point with independent-particle optics (11 atoms, 200 k-points, 100-point k-mesh for the optics, 245 bands, k·p interpolation between the k-points): 74 s on 16 vCPUs (AMD EPYC)."]}}